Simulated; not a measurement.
{"formula": "TiFe2Pd6", "space_group": "Fmmm", "property": "Bader charges", "method": {"name": "r²SCAN, with Bader's analysis of the density", "program": "our DFT code", "known_error": "In our tests on over 100 crystals, our DFT code's and VASP's mean charges of an element differed by 0.01 e in the median, and by about 0.3 e at most, in perchlorates, where our DFT code's match a calculation with all the electrons."}, "notes": ["Sites are numbered by element in the order of the structure's list, and are given only where an element's atoms differ by 0.05 e or more.", "A Bader charge is not an oxidation state: in a salt it's usually smaller, and in an alloy it also counts how the atoms share the space.", "Our own script averages the atoms' charges, and gives any maximum of the density on a bond between two like atoms of a non-metal or metalloid to those atoms.", "Electrons between the atoms, as in an electride, count as an atom's unless the density has a maximum there.", "The remaining notes are on the crystal's structure and ground state.", "r²SCAN puts the magnetic metals Cr, Fe and Co too low in energy beside many of their compounds, so one that has been made can seem unstable, most of all where that element is among its competing phases.", "r²SCAN can give a metal moments that are too large, or that the real one lacks, and can choose the wrong order."], "caution": "The crystal's structure or ground state is in some doubt; see the notes after the results.", "values": {"mean_charges_e": {"Ti": 1.59, "Fe": 0.76, "Pd": -0.52}, "charges_of_unlike_sites_e": {"Pd1": -0.58, "Pd2": -0.49}, "mean_basin_volumes_Å3": {"Ti": 9.1, "Fe": 10.7, "Pd": 16.9}}, "structure": {"cell": {"a": 4.399, "b": 9.09, "c": 13.17}, "sites": [["Ti", "4a", 0, 0, 0], ["Fe", "8i", 0, 0, 0.3322], ["Pd", "8h", 0, 0.3455, 0], ["Pd", "16m", 0, 0.1539, 0.1662]], "relaxed_in": "r²SCAN", "starting_structure": "a calculated one from the Alexandria database"}, "ground_state": {"method": "r²SCAN", "program": "our DFT code", "energy_above_hull_meV_per_atom": 65, "magnetic_order": "ferromagnetic", "kind_of_order_is_decided_in_this_method": false}, "notes_on_the_results": {"notes": ["The remaining notes are on the crystal's structure and ground state.", "The magnetic order is undecided, since the lowest states are too close to rank with confidence."]}, "run_times": {"this_property": ["Our DFT code, r²SCAN single point with Bader charges (9 atoms, 648 k-points, spin-polarised): 62 s on 16 vCPUs (Intel Xeon)."]}}